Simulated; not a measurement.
{"formula": "C16H12O", "space_group": "P-1", "property": "effective masses", "method": {"name": "r²SCAN+rVV10 without spin–orbit coupling or phonons, as the bare bands' conductivity masses, averaged over each edge's carriers at 300 K", "program": "The DFT code and BoltzTraP2 26.3.1"}, "notes": ["A carrier's mass is the harmonic mean over directions.", "The distance to the next band is the least at one k-point, among the states within 0.1 eV of the edge.", "A density-of-states mass gives the effective density of states at 300 K, and can lie under the conductivity mass where a band isn't parabolic.", "Coordinates of k are in the reciprocal axes of the conventional cell.", "The remaining notes are on the crystal's structure and ground state.", "In a crystal of molecules, the gap in r²SCAN+rVV10 was typically 35 to 45% narrower than by G₀W₀ in our tests."], "caution": "Some of these results are doubtful; see the notes after them.", "structure": {"cell": {"a": 7.79, "b": 7.916, "c": 9.545, "alpha": 84.08, "beta": 68.08, "gamma": 75.7}, "sites": [["C", "2i", 0.0091, 0.2778, 0.1151], ["C", "2i", 0.0238, 0.2592, 0.3655], ["C", "2i", 0.0891, 0.3138, 0.2135], ["C", "2i", 0.1195, 0.2819, 0.4648], ["C", "2i", 0.1268, 0.8255, 0.5835], ["C", "2i", 0.1366, 0.8116, 0.834], ["C", "2i", 0.2059, 0.8611, 0.6826], ["C", "2i", 0.2468, 0.4078, 0.158], ["C", "2i", 0.2846, 0.3316, 0.4124], ["C", "2i", 0.2969, 0.672, 0.1833], ["C", "2i", 0.3018, 0.847, 0.1613], ["C", "2i", 0.3777, 0.3774, 0.2495], ["C", "2i", 0.4275, 0.5526, 0.2328], ["C", "2i", 0.4236, 0.2192, 0.7618], ["C", "2i", 0.4333, 0.3943, 0.7377], ["C", "2i", 0.4453, 0.8987, 0.1885], ["H", "2i", 0.0611, 0.319, -0.0023], ["H", "2i", 0.0559, 0.2507, 0.5837], ["H", "2i", 0.179, 0.8665, 0.4661], ["H", "2i", 0.1953, 0.8408, 0.9128], ["H", "2i", 0.1978, 0.9406, 0.126], ["H", "2i", 0.3219, 0.9279, 0.6406], ["H", "2i", 0.3312, 0.3786, 0.0391], ["H", "2i", 0.312, 0.1761, 0.7434], ["H", "2i", 0.358, 0.3415, 0.487], ["H", "2i", 0.3315, 0.4872, 0.6992], ["H", "2i", 0.4538, 0.0341, 0.1696], ["H", "2i", 0.5054, 0.2766, 0.1966], ["O", "2i", 0.1682, 0.5992, 0.1614]], "relaxed_in": "r²SCAN+rVV10", "starting_structure": "a measured one from the Crystallography Open Database"}, "values": {"electron_mass_mₑ": 1.9, "electron_masses_by_direction_mₑ": {"at 11° from a": 0.97, "at 3° from [01−1]": 3.1, "at 10° from [1−1−1]": 5.3}, "electron_density_of_states_mass_mₑ": 3.1, "effective_density_of_conduction_states_at_300_K_per_cm3": 1.4e+20, "conduction_bottom_at": "near k = (0.51, 0.08, 0.12)", "distance_to_the_next_conduction_band_eV": 0.2, "hole_mass_mₑ": 4.4, "hole_masses_by_direction_mₑ": {"at 9° from a": 3.4, "at 7° from the normal to the ab plane": 4.0, "at 7° from the normal to the ac plane": 7.0}, "hole_density_of_states_mass_mₑ": 3.5, "effective_density_of_valence_states_at_300_K_per_cm3": 1.7e+20, "valence_top_at": "zone-boundary point k = (0.5, 0, 0.5)", "distance_to_the_next_valence_band_eV": 0.06}, "ground_state": {"method": "r²SCAN+rVV10", "program": "dft", "energy_above_hull_meV_per_atom": 192, "magnetic_order": "none"}, "notes_on_the_results": {"on_the_method": {"known_error": "We have no test on crystals of molecules or on bands as narrow as its holes', whose masses depend strongly on the functional, and whose real carriers often hop as small polarons."}}, "run_times": {"this_property": ["r²SCAN+rVV10 single point with band energies, 6 runs (58 atoms, 3×3×3 k-mesh): from 9 s (bands at 1 k-point) to 1.9 min (bands at 320 k-points) on 16 vCPUs (Intel Xeon), summing to 4.8 min.", "BoltzTraP2, band interpolation and Boltzmann transport (58 atoms, 6 bands, 566 irreducible k-points): 8 s on 4 vCPUs (AMD EPYC).", "Together these used 77 vCPU-minutes."]}}